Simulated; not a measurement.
{"molecule": "La(iPr-fmd)2", "what": "The cross section and rate for the ionisation of bis(N,N'-diisopropylformamidinato)lanthanum by electrons, with its polarisability, in the gas", "formula": "C14H30LaN4", "ligands": {"iPr-fmd": "N,N'-diisopropylformamidinato"}, "about": "Each species is calculated as one molecule in vacuum, in its lowest form found. Molecules are chosen to fill series, and some have never been made.", "series": ["The ions of M(iPr-fmd)2, in the gas", "The ions of LaX2, in the gas", "The ions of La(iPr-fmd)ₙ, in the gas"], "method": {"structure": "The lowest form found of the neutral, a doublet, from starts that the learned potential OrbMol-v2 proposed. It was relaxed in ωB97X-D3(BJ), in PySCF.", "cross_section": "The binary-encounter-Bethe (BEB) model of Kim and Rudd (Phys. Rev. A 50, 3954), a formula with no fitted constant, on the binding and kinetic energies of Hartree–Fock orbitals from PySCF 2.15.1. Those are in def2-TZVP. The level with the largest share (98%) of the orbital that ωB97X-D3(BJ)'s ion lacks is moved to ωB97M-V's vertical ionisation energy, as is any that lies above that, and the others keep Hartree–Fock's energies, which are often too deep. The rates depend strongly on those levels, so they're rougher than the peak. It's the total over all the ions that a collision gives, but leaves out excitation followed by autoionisation. Orbitals of like energies are listed together. Atoms beyond Ne have that basis uncontracted, and SBKJC core potentials, after Huo and Kim (Chem. Phys. Lett. 319, 576). Ionisation from those cores is left out.", "on_G₀W₀'s_levels": "The same sum, on ωB97X-D3(BJ)'s orbitals in that basis, with their binding energies from PySCF's G₀W₀ (density-fitted, by analytic continuation), and with no level moved. Each estimates a band of the photoelectron spectrum, without spin–orbit coupling, though beyond about 20 eV a real band often breaks up into satellites. Levels that DFT puts deeper than 40 eV only keep DFT's energies, and are marked so. A level's make-up is Löwdin's, in the free atoms' orbitals. Each spin has levels of its own, which only roughly stand for the ion's multiplets.", "dipole_and_polarisability": "ωB97M-V without its VV10 term, in PySCF, with all electrons in x2c-TZVPPall and diffuse functions. The polarisability is the electronic part alone, from the dipole in small static fields."}, "checks_against_measurements": ["On 1 measured peak cross section of a transition metal's compound, BEB on Hartree–Fock's levels is off by 0.30 Å² (2.0%), but that is too few to judge. BEB on G₀W₀'s levels is off by 9.7%.", "The rates, and the cross sections away from the peak, aren't checked.", "On 23 measured first photoelectron bands of transition metals' compounds (mostly closed shells), G₀W₀ is off by a mean of 0.25 eV (2.6%) and at most 0.7 eV, which passes the limit of 5% that was set beforehand. Their deeper levels aren't checked.", "On 16 measured polarisabilities (of hydrides, halides, three metallocenes and OsO4), ωB97M-V is off by a mean of 0.31 Å³ (3.6%), which passes the limit of 6% that was set beforehand, as do its trends. It had no case like this one, so this counts as unchecked."], "vertical_ionisation_energy_eV": {"ωB97M-V": 4.1, "PBE0-D3(BJ)": 4.22, "r²SCAN-D4": 4.26, "B2GP-PLYP-D3(BJ)": 4.16}, "Hartree–Fock_orbitals_[binding_eV,kinetic_eV,electrons]": [[4.4, 9.0, 1, "moved to the ionisation energy"], [8.6, 45.8, 2], [8.8, 44.6, 2], [10.8, 44.1, 2], [11.4, 40.9, 2], [11.7, 41.8, 2], [12.2, 36.1, 2], [12.5, 36.1, 4], [13.2, 38.5, 4], [13.3, 32.5, 8], [13.8, 31.0, 4], [14.5, 31.8, 8], [14.6, 27.9, 8], [15.6, 29.1, 4], [16.1, 28.7, 8], [16.5, 27.5, 4], [18.1, 31.9, 8], [20.7, 33.8, 4], [21.0, 38.4, 4], [22.7, 41.1, 4], [25.3, 34.9, 8], [26.8, 32.8, 2], [27.0, 27.1, 3], [27.1, 28.3, 1], [27.3, 40.6, 2], [27.7, 33.7, 2], [28.8, 36.3, 4], [31.9, 46.8, 4], [34.4, 47.9, 4], [48.0, 17.1, 2], [305.9, 436.0, 28], [422.4, 601.8, 8]], "BEB_cross_section_Å²": {"8 eV": 3.81, "10 eV": 5.19, "12 eV": 6.57, "15 eV": 10.2, "20 eV": 19.6, "30 eV": 33.9, "50 eV": 46.2, "70 eV": 48.8, "100 eV": 47.4, "200 eV": 37.6, "500 eV": 22.0, "1000 eV": 13.3}, "its_peak": {"eV": 74, "Å²": 48.9}, "BEB_rate_coefficient_for_Maxwellian_electrons_m³_per_s": {"kT = 2 eV": {"value": 9.8e-15, "with_the_methods'_highest_and_lowest_ionisation_energies": [8.6e-15, 9.8e-15]}, "kT = 3 eV": {"value": 2.9e-14, "with_the_methods'_highest_and_lowest_ionisation_energies": [2.7e-14, 2.9e-14]}, "kT = 5 eV": {"value": 9.9e-14, "with_the_methods'_highest_and_lowest_ionisation_energies": [9.5e-14, 9.9e-14]}, "kT = 10 eV": {"value": 3.8e-13, "with_the_methods'_highest_and_lowest_ionisation_energies": [3.7e-13, 3.8e-13]}}, "on_G₀W₀'s_levels": {"G₀W₀_levels_[binding_eV,kinetic_eV,electrons,make-up]": [[4.3, 11.4, 1, "43% La 5d, 42% La 6s"], [7.7, 48.0, 2, "84% N 2p"], [7.9, 46.6, 2, "81% N 2p"], [9.3, 45.3, 2, "61% N 2p"], [10.0, 41.6, 2, "57% N 2p"], [10.3, 43.7, 2, "52% N 2p"], [10.9, 37.8, 2, "30% N 2p, 29% C 2p"], [11.5, 36.4, 4, "71% C 2p"], [12.1, 38.9, 4, "55% C 2p, 22% H 1s"], [12.2, 33.4, 4, "56% C 2p, 34% H 1s"], [12.4, 33.2, 4, "64% C 2p, 30% H 1s"], [12.7, 32.0, 4, "52% C 2p, 29% H 1s"], [13.1, 34.2, 4, "42% C 2p, 30% H 1s"], [13.5, 32.4, 4, "54% C 2p, 34% H 1s"], [13.7, 27.9, 8, "58% C 2p, 37% H 1s"], [14.4, 29.8, 8, "63% C 2p"], [15.1, 28.6, 8, "64% C 2p, 25% H 1s"], [16.4, 31.9, 8, "56% C 2p"], [18.2, 34.2, 4, "41% C 2p, 24% H 1s"], [18.7, 39.4, 4, "31% C 2p, 28% H 1s"], [19.9, 41.9, 4, "31% C 2s, 23% N 2p"], [22.3, 35.8, 8, "48% C 2s, 33% H 1s"], [23.5, 43.2, 4, "36% C 2s, 22% C 2p"], [24.1, 35.5, 2, "40% La 5p, 32% C 2s"], [24.2, 31.1, 1, "61% La 5p, 21% C 2s"], [24.6, 34.2, 2, "39% C 2s, 30% La 5p"], [24.7, 26.4, 3, "80% La 5p"], [25.0, 30.5, 2, "43% La 5p, 30% C 2s"], [26.8, 46.6, 4, "34% N 2s, 27% C 2s"], [28.8, 47.7, 4, "40% N 2s, 31% C 2s"], [43.1, 17.3, 2, "97% La 5s", "DFT's"], [279.9, 435.5, 28, "99% C 1s", "DFT's"], [391.3, 601.3, 8, "100% N 1s", "DFT's"]], "BEB_cross_section_Å²": {"8 eV": 3.05, "10 eV": 4.79, "12 eV": 6.94, "15 eV": 12.7, "20 eV": 24.4, "30 eV": 41.1, "50 eV": 54.4, "70 eV": 56.7, "100 eV": 54.6, "200 eV": 42.7, "500 eV": 24.8, "1000 eV": 15.0}, "its_peak": {"eV": 70, "Å²": 56.7}, "BEB_rate_coefficient_for_Maxwellian_electrons_m³_per_s": {"kT = 2 eV": 8.4e-15, "kT = 3 eV": 2.9e-14, "kT = 5 eV": 1.1e-13, "kT = 10 eV": 4.5e-13}, "agreement": "Its first level, at 4.30 eV, is 5% above ωB97M-V's vertical ionisation energy. Its peak is 16% above that on Hartree–Fock's levels, and its rate at kT = 3 eV is 1% below theirs."}, "in_ωB97M-V": {"dipole_moment_D": 2.36, "mean_polarisability_Å³": 48.9}, "atoms_in_ωB97X-D3(BJ)_Å": "La 0.000 0.000 0.000; C -2.034 3.801 -0.384; C -2.859 2.513 -0.390; C -3.355 2.179 -1.798; N -2.070 1.409 0.135; C -2.466 0.797 1.235; N -1.754 -0.190 1.750; C -2.270 -0.911 2.904; C -1.121 -1.226 3.862; C -2.993 -2.187 2.461; H -2.614 4.651 -0.778; H -1.701 4.048 0.636; H -1.135 3.681 -1.012; H -3.745 2.666 0.260; H -3.974 2.994 -2.208; H -2.499 2.027 -2.476; H -3.953 1.254 -1.794; H -3.406 1.115 1.733; H -2.999 -0.269 3.437; H -0.373 -1.864 3.360; H -1.478 -1.764 4.754; H -0.618 -0.303 4.187; H -2.301 -2.841 1.906; H -3.836 -1.945 1.796; H -3.383 -2.748 3.326; C -1.529 -0.875 -4.083; C -0.061 -0.597 -3.747; C 0.330 0.837 -4.099; N 0.194 -0.831 -2.333; C 0.597 -2.028 -1.942; N 0.729 -2.307 -0.660; C 1.219 -3.617 -0.261; C 0.238 -4.262 0.719; C 2.618 -3.499 0.349; H -1.740 -0.691 -5.149; H -2.185 -0.225 -3.482; H -1.790 -1.921 -3.855; H 0.567 -1.285 -4.349; H 0.160 1.050 -5.166; H -0.276 1.550 -3.513; H 1.390 1.021 -3.868; H 0.824 -2.808 -2.701; H 1.288 -4.266 -1.158; H 0.145 -3.642 1.626; H 0.578 -5.264 1.026; H -0.762 -4.354 0.267; H 3.323 -3.058 -0.372; H 2.592 -2.845 1.237; H 3.005 -4.483 0.659", "run_times": ["ωB97X-D3(BJ) relaxations of a neutral species, with its vibrations, and its single points in four functionals and with spin–orbit coupling, and its ions at that structure, its Hartree–Fock orbitals and its dipole in small fields, in PySCF (49 atoms): 18,755 s on 32 vCPUs (AMD EPYC).", "ωB97X-D3(BJ) single points of a neutral and its cation, with the neutral's Hartree–Fock orbitals and G0W0 levels, in PySCF (49 atoms): 3,991 s on 60 vCPUs (Intel Xeon)."]}